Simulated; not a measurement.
{"property": "binding of a point defect to a dislocation", "host": "CdTe", "host_structure": "zinc-blende", "dislocation": "perfect screw dislocation", "burgers_vector": "1/2⟨110⟩, 4.64 Å long", "line": "⟨110⟩", "form": "shuffle set, in the middle of a six-membered ring (rings as seen along the line)", "defect": "Sb in place of Te", "series": ["Substitutes for Te, and its vacancy, at the perfect screw dislocation (shuffle set) in CdTe, by defect", "Sb in place of Te at the dislocations of CdTe, by dislocation"], "definition": "The defect's energy in the perfect crystal less that at its best place found at the core, each over the same cell without it, so that a positive value means attraction. The defect is defined by the atoms added and removed, and may take any shape. The main value has the Fermi level at the middle of each method's own gap, and on each side the charge that HSE06 makes stable there, among those found. The cores' own bands keep their filling.", "cell": "A periodic cell of 576 atoms, 18.5 Å long along the line, has two straight dislocations of opposite sign. Each lies 23 Å from the nearest other, and the cell was strained to cancel its mean stress, except along the line. They were begun undissociated, and the cell is too small for widely split partials. One dislocation takes the defect.", "method": "Plane-wave PAW DFT in our DFT code, at 0 K, with no vibrations or spin–orbit coupling. Every run has a cutoff of 330 eV (the middle of its fade, and below the program's default for many elements), with our DFT code's larger frozen core for Cd and Te, and Gaussian smearing of 0.01 eV. r²SCAN relaxed the structures, at its own lattice. The values in HSE06 and a dielectric-dependent r²SCAN hybrid (13.3% exact exchange, which is 1/ε∞ in r²SCAN) are single points on those. Each supercell's energy follows our DFT code's search for lower electronic states, magnetic ones included. The reference is a perfect supercell of 576 atoms with the same length along the line. Forces are under 0.02 eV/Å, at the k-point (¼, ¼, ¼). Charged cells have Kumagai and Oba's correction, with r²SCAN's static permittivity (a mean of 10.7), and the two cells are aligned by the potential at the atoms farthest from the cores. A charge counts only where our own test finds its carriers bound to the defect, and not spread through the cell or along a core. A carrier that only a hybrid's own relaxation would trap is missed.", "search": "At the core the learned potential PET-MAD made 57 relaxations, from unlike sites and from random leaps. At each charge of the main search another learned potential relaxed 37 starts. DFT relaxed 20 structures: the lowest of those and some sites picked for their strain or bonding, and at other charges its own lowest and some with a bond opened. The perfect crystal was searched likewise, with 9 in DFT. At the charge +1 in the perfect crystal, r²SCAN's lowest state is a triplet, but the energy in HSE06 is that of another structure (3 Cd + 1 Te at 2.76–2.91 Å), which in r²SCAN has no net spin and lies 0.14 eV higher.", "known_errors": "This kind of calculation missed its small check against measurements. In Si, r²SCAN binds neutral O 44% and neutral B 90% more strongly than measured, and neutral Au 53% more weakly, though measurements average over sites. A weaker check of sites, mostly against images of nitride alloys, passed with 9 of 10: in eight cases in GaN, AlN and diamond (four from one experiment) r²SCAN puts the solute on the observed side of the core, as its size alone would, and in GaN it picks the dislocation that gathers more Al, but not the one that gathers more Mg. Binding energies in other hosts, and the charge levels, are unchecked. In 15 repeats, a cell with 1.8 times the atoms changed r²SCAN's binding by 0.025 eV (3%) on average, and by up to 0.08 eV (20%) for a charged dopant in GaAs. In 5, a longer line changed it by 0.016 eV (1%) on average. In 29 random cases, two searches from different seeds, one twice as wide and neither with exchanges of atoms, gave main values within 0.05 eV in 25. For a vacancy and an interstitial in SiC they differed by 0.6 and 0.7 eV (19 and 66%). In 6 cases the energy at some charge differed by over 0.1 eV, so the other charges and the levels are less sure. On 67 bindings in 14 semiconductors, r²SCAN in VASP differed by 0.024 eV (2%) on average, and at most by 0.18 eV (43%), for Cu in InP. That leaves out five in which VASP ended in another spin state, and those in which it gave no value. In 58 tests of r²SCAN, PBEsol and RPBE on small cells, these settings gave forces within 0.5% of those at 600 eV with the default cores.", "doubts": ["Some of these results are doubtful; see the notes after them."], "charge": {"at_the_core": 1, "in_the_perfect_crystal": -1}, "binding_energy_eV": {"r²SCAN": 0.17, "HSE06": 0.62, "dielectric-dependent r²SCAN hybrid": 0.38}, "agreement": "All find attraction. They span 0.45 eV, or 115% of their mean size.", "by_charge": {"+3": {"r²SCAN at the core": "1 Cd + 2 Te at 2.76–2.82 Å, 0.0 μB, but not stable while the clean core is neutral, so the core itself may hold these carriers", "r²SCAN in the perfect crystal": "leaves holes in a band"}, "+1": {"r²SCAN at the core": "3 Cd + 1 Te at 2.74–2.86 Å, 0.0 μB", "r²SCAN in the perfect crystal": "4 Cd at 2.77–2.85 Å, 2.0 μB", "binding_eV": {"r²SCAN": 1.18, "HSE06": 1.51}}, "0": {"r²SCAN at the core": "4 Cd at 2.80–2.89 Å, 1.0 μB", "r²SCAN in the perfect crystal": "4 Cd at 2.77–2.82 Å, 1.0 μB", "binding_eV": {"r²SCAN": 0.37}}, "−1": {"r²SCAN at the core": "4 Cd at 2.71–2.83 Å, 0.0 μB", "r²SCAN in the perfect crystal": "4 Cd at 2.73 Å, 0.0 μB", "binding_eV": {"r²SCAN": 0.1, "HSE06": 0.11}}}, "charge_levels": {"about": "Transitions between the charges that count, in eV above the perfect crystal's valence edge, so with no shallow, hydrogen-like ones. HSE06 has only the charges that r²SCAN makes stable, or nearly so, in or near its gap, at the core or in the crystal. The core's are given only within the window in which the clean core stays neutral, as judged by the clean array's bands and by opening a bond to trap two carriers. Here it's narrowed by a deeper trap, which separate runs found by relaxing a guest's charged form without the guest.", "r²SCAN": {"crystal's_gap": 1.17, "in_the_perfect_crystal": {"0/−1": 0.2}, "window": [0.12, 1.07], "at_the_core": {"+1/−1": 0.62}, "binding_eV_with_the_Fermi_level_at_the_window's_ends": [1.02, 0.1]}, "HSE06": {"crystal's_gap": 1.52, "in_the_perfect_crystal": {"+1/0": 0.28, "0/−1": 0.34}, "window": [0.25, 1.41], "at_the_core": {"+1/−1": 1.01}, "binding_eV_with_the_Fermi_level_at_the_window's_ends": [1.51, 0.11]}}, "by_place": {"about": "r²SCAN's binding at each unlike place that it relaxed, with the charge −1 there and in the perfect crystal. It leaves out 1 where the defect didn't hold that charge or the other dislocation changed, which may be lower.", "columns": ["x from the core's middle (Å)", "y", "the clean site's volume (% over the crystal's)", "nearest atoms", "binding (eV)"], "rows": [[-1.1, -1.7, -1.4, "4 Cd at 2.71–2.83 Å", 0.1], [-0.2, 5.6, 0.3, "4 Cd at 2.72–2.76 Å", 0.09], [2.7, -1.9, -2.9, "4 Cd at 2.74–2.77 Å", 0.08], [3.8, 5.6, 0.7, "4 Cd at 2.72–2.75 Å", 0.03], [-5.4, -1.8, 0.1, "4 Cd at 2.70–2.77 Å", 0.0], [-13.6, 9.4, -0.1, "4 Cd at 2.73 Å", -0.01, "between the dislocations"]]}, "structures_in_r²SCAN": {"about": "Of the main states. Atoms are given in Å from the guest, with z along the line, and at the core y normal to {111}. The crystal's nearest neighbours are 2.84 Å apart. A Löwdin charge depends on its basis, and suits only a comparison of the two places.", "clean_core": {"period_ang": 4.64, "in_9.27_ang_of_line": {"rings_of_3_4_5_or_7_atoms": {}, "atoms_without_their_four_usual_neighbours": {}}, "shortest_and_longest_bonds_ang": {"Cd–Te": [2.8, 3.01]}, "least_and_greatest_bond_angle_deg": [89, 134]}, "at_the_core": {"ang_from_the_core's_middle": 2.3, "clean_site's_Voronoi_volume_percent_over_the_crystal's": -1.4, "clean_site's_neighbours": {"Cd": 4}, "electron's_potential_energy_at_the_clean_site_over_the_far_atoms'_eV": 0.03, "nearest_atoms": "3 Cd + 1 Te at 2.74–2.86 Å", "ang_off_its_site": 2.13, "host_atoms_that_moved_over_0.3_bonds": 3, "Lowdin_charge_e": -0.77, "moment_added_to_the_cell_muB": 0.0, "charge_correction_eV": 0.06, "atoms": ["Sb 0.00 0.00 0.00", "Cd -2.19 1.58 -0.47", "Cd 2.52 1.15 -0.35", "Te 0.03 -0.09 2.85", "Cd -0.25 -2.62 -1.13", "Te 1.26 -3.83 0.99", "Te 3.97 0.11 1.83", "Cd -0.18 -2.96 3.22", "Cd -2.15 1.41 3.73", "Te 2.22 3.93 0.38", "Te 3.61 0.19 -2.84", "Te -4.62 0.27 -0.25", "Te -1.90 4.21 -1.26", "Cd 3.85 -2.71 1.40", "Te -2.89 -3.47 -1.94", "Cd 2.54 1.08 4.10", "Cd -4.32 -2.58 0.29", "Te 1.01 -3.44 -3.59"]}, "in_the_perfect_crystal": {"nearest_atoms": "4 Cd at 2.73 Å", "ang_off_its_site": 0.0, "host_atoms_that_moved_over_0.3_bonds": 0, "Lowdin_charge_e": -1.31, "moment_added_to_the_cell_muB": 0.0, "charge_correction_eV": 0.06, "atoms": ["Sb 0.00 0.00 0.00", "Cd -1.29 0.91 2.23", "Cd -1.29 0.91 -2.23", "Cd 2.57 0.91 0.00", "Cd 0.00 -2.73 0.00", "Te -0.02 0.01 4.64", "Te -0.02 0.01 -4.64", "Te 2.70 3.79 0.00", "Te 4.03 0.01 2.31", "Te 4.03 0.01 -2.31", "Te -2.67 -3.81 0.00", "Te -1.35 3.79 -2.34", "Te -1.35 3.79 2.34", "Te 1.33 -3.81 2.31", "Te 1.33 -3.81 -2.31", "Te -4.02 0.01 -2.34", "Te -4.02 0.01 2.34"]}}, "notes_on_the_results": {"doubts": ["Atoms over two bonds from the defect moved by up to 1.1 Å, so the core has shifted or been rebuilt, and the value holds for one defect in each 19 Å of line."]}, "run_times": ["r²SCAN relaxation of the host alone in the dipole's cell, with a search for lower electronic states, in our DFT code (576 atoms): 68 s on one H100.", "a search of a defect's sites and shapes, with the learned potential PET-MAD, 2 runs (576 atoms): 127 to 136 s each on 16 vCPUs (AMD EPYC).", "r²SCAN relaxation of the defect in the dipole's cell, with a search for lower electronic states, in our DFT code, 16 runs (576 atoms): 61 to 328 s each on one H200.", "r²SCAN relaxation of the defect in the dipole's cell, with a search for lower electronic states, in our DFT code, 4 runs (576 atoms): 71 to 151 s each on one H100.", "relaxations with a learned potential, and not DFT, 8 runs (576 atoms): 4 to 11 s each on one shared H100.", "r²SCAN relaxation of the host after the guest has left, in the dipole's cell, with a search for lower electronic states, in our DFT code (576 atoms): 111 s on one H200.", "r²SCAN relaxation of the host after the guest has left, in the dipole's cell, with a search for lower electronic states, in our DFT code, 3 runs (576 atoms): 86 to 125 s each on one H100.", "HSE06 single point of the defect in the dipole's cell, with a search for lower electronic states, in our DFT code, 2 runs (576 atoms): 159 to 167 s each on one H100.", "HSE06 single point of the host alone in the dipole's cell, with a search for lower electronic states, in our DFT code (576 atoms): 155 s on one H100.", "HSE06 single point of the defect in the dipole's cell, with a search for lower electronic states, in our DFT code, 2 runs (576 atoms): 138 to 141 s each on one H200.", "r²SCAN relaxation of carriers that the clean core traps, in the dipole's cell, with a search for lower electronic states, in our DFT code (576 atoms): 76 s on one H100.", "r²SCAN relaxation of carriers that the clean core traps, in the dipole's cell, with a search for lower electronic states, in our DFT code (576 atoms): 81 s on one H200.", "dielectric-dependent r²SCAN hybrid single point of the defect in the dipole's cell, with a search for lower electronic states, in our DFT code (576 atoms): 209 s on one H200.", "dielectric-dependent r²SCAN hybrid single point of the host alone in the dipole's cell, with a search for lower electronic states, in our DFT code (576 atoms): 225 s on one H100.", "r²SCAN relaxation of the host alone in the perfect supercell, with a search for lower electronic states, in our DFT code (576 atoms): 61 s on one H100.", "r²SCAN relaxation of the defect in the perfect supercell, with a search for lower electronic states, in our DFT code, 6 runs (576 atoms): 69 to 414 s each on one H200.", "r²SCAN relaxation of the defect in the perfect supercell, with a search for lower electronic states, in our DFT code, 3 runs (576 atoms): 103 to 266 s each on one H100.", "HSE06 single point of the defect in the perfect supercell, with a search for lower electronic states, in our DFT code, 2 runs (576 atoms): 164 to 248 s each on one H100.", "HSE06 single point of the host alone in the perfect supercell, with a search for lower electronic states, in our DFT code (576 atoms): 135 s on one H200.", "HSE06 single point of the defect in the perfect supercell, with a search for lower electronic states, in our DFT code, 2 runs (576 atoms): 138 to 203 s each on one H200.", "dielectric-dependent r²SCAN hybrid single point of the defect in the perfect supercell, with a search for lower electronic states, in our DFT code (576 atoms): 226 s on one H100.", "dielectric-dependent r²SCAN hybrid single point of the host alone in the perfect supercell, with a search for lower electronic states, in our DFT code (576 atoms): 201 s on one H200."]}